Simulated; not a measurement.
{"formula": "C10H17Cl4N3V", "space_group": "P-1", "property": "band gap", "method": {"name": "HSE06, without phonons or spin–orbit coupling", "program": "dft", "known_error": "In our tests on 44 magnetic insulators of 3d metals, HSE06 missed the measured gap, mostly an edge of absorption, by 0.7 eV on average, and was usually too wide."}, "notes": ["Excitations within a partly filled d shell can absorb light far below this gap.", "Coordinates of k are in the reciprocal axes of the conventional cell.", "The remaining notes are on the crystal's structure and ground state.", "r²SCAN+rVV10 can choose the wrong magnetic order, or give one to a crystal that really has none."], "structure": {"cell": {"a": 9.721, "b": 10.249, "c": 10.122, "alpha": 110.19, "beta": 98.95, "gamma": 118.17}, "sites": [["N", "2i", 0.052, 0.294, 0.2308], ["N", "2i", 0.1131, 0.6113, 0.2598], ["N", "2i", 0.3819, 0.3806, 0.2273], ["H", "2i", 0.0231, 0.3086, 0.6319], ["H", "2i", 0.0374, 0.4854, 0.6243], ["H", "2i", 0.0128, 0.5398, 0.1578], ["H", "2i", 0.1372, 0.1131, 0.6257], ["H", "2i", 0.1522, 0.7193, 0.491], ["H", "2i", 0.1589, 0.8348, 0.2591], ["H", "2i", 0.181, 0.1242, 0.0853], ["H", "2i", 0.2982, 0.2257, -0.0072], ["H", "2i", 0.2694, 0.7567, 0.1748], ["H", "2i", 0.3337, 0.858, 0.3773], ["H", "2i", 0.3866, 0.1677, 0.1105], ["H", "2i", 0.3704, 0.5439, 0.761], ["H", "2i", 0.4014, 0.3696, 0.3238], ["H", "2i", 0.39, 0.3781, 0.6586], ["H", "2i", 0.4231, 0.1677, 0.688], ["H", "2i", 0.4873, 0.0133, 0.8027], ["H", "2i", 0.4653, 0.4767, 0.8617], ["V", "2i", 0.2159, 0.4631, 0.2412], ["C", "2i", 0.0419, 0.9226, 0.6933], ["C", "2i", 0.0465, 0.6352, 0.3811], ["C", "2i", 0.0719, 0.8299, 0.7554], ["C", "2i", 0.1666, 0.0449, 0.6724], ["C", "2i", 0.2393, 0.8735, 0.7991], ["C", "2i", 0.2261, 0.7759, 0.2682], ["C", "2i", 0.307, 0.2135, 0.0958], ["C", "2i", 0.3268, 0.0761, 0.7091], ["C", "2i", 0.3634, 0.9903, 0.7727], ["C", "2i", 0.4501, 0.4966, 0.7628], ["Cl", "2i", 0.1602, 0.1238, 0.3616], ["Cl", "2i", 0.2003, 0.446, 0.0045], ["Cl", "2i", 0.2881, 0.7753, 0.888], ["Cl", "2i", 0.4041, 0.6591, 0.491]], "relaxed_in": "r²SCAN+rVV10", "starting_structure": "a measured one from the Crystallography Open Database"}, "values": {"band_gap_eV": 3.54, "gap_type": "direct", "valence_top_at": "zone-boundary point k = (0, 0.5, 0)", "conduction_bottom_at": "zone-boundary point k = (0, 0.5, 0)", "least_direct_gap_eV": 3.54, "sizes_of_the_largest_moments_within_atomic_spheres_μB": {"V": 0.82, "N": 0.12}}, "ground_state": {"method": "r²SCAN+rVV10", "program": "dft", "energy_above_hull_meV_per_atom": 219, "band_gap_eV": 1.86, "magnetic_order": "antiferromagnetic"}, "run_times": {"this_property": ["HSE06 single point with band energies (70 atoms, 12 k-points, bands at 8 k-points, spin-polarised): 2.3 min on 32 vCPUs (Intel Xeon)."]}}